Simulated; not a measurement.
{"formula": "RbCaBiI6", "space_group": "P312", "property": "effective masses", "method": {"name": "r²SCAN+rVV10 without spin–orbit coupling or phonons, as the bare bands' conductivity masses, averaged over each edge's carriers at 300 K", "program": "The DFT code and BoltzTraP2 26.3.1"}, "notes": ["A carrier's mass is the harmonic mean over directions.", "The distance to the next band is the least at one k-point, among the states within 0.1 eV of the edge.", "Spin–orbit coupling on its heavy atoms can change the masses markedly.", "Coordinates of k are in the reciprocal axes of the conventional cell.", "The remaining notes are on the crystal's structure and ground state.", "Without spin–orbit coupling, the gap in r²SCAN+rVV10 of a compound of Pb, Bi or Po can be far wider than the real one, as it is in PbTe and Bi₂Te₃.", "With spin–orbit coupling a gap in r²SCAN+rVV10 is usually too narrow, so it needn't be nearer the real one than the gap without."], "caution": "Some of these results are doubtful; see the notes after them.", "values": {"electron_mass_mₑ": 1.1, "electron_masses_by_direction_mₑ": {"in the ab plane": 1.3, "along c": 0.75}, "electron_density_of_states_mass_mₑ": 1.8, "effective_density_of_conduction_states_at_300_K_per_cm3": 5.9e+19, "conduction_bottom_at": "near k = (0.32, 0.32, 0.22)", "distance_to_the_next_conduction_band_eV": 0.23, "hole_mass_mₑ": 7.0, "hole_masses_by_direction_mₑ": {"in the ab plane": 9.6, "along c": 4.6}, "hole_density_of_states_mass_mₑ": 11, "effective_density_of_valence_states_at_300_K_per_cm3": 8.6e+20, "valence_top_at": "near k = (0.29, 0.29, 0.39)", "distance_to_the_next_valence_band_eV": 0.01}, "structure": {"cell": {"a": 7.983, "c": 7.628}, "sites": [["Rb", "1a", 0, 0, 0], ["Ca", "1d", "1/3", "2/3", 0.5], ["Bi", "1f", "2/3", "1/3", 0.5], ["I", "6l", 0.3739, 0.003, 0.7376]], "relaxed_in": "r²SCAN+rVV10", "starting_structure": "a calculated one from the Alexandria database"}, "ground_state": {"method": "r²SCAN+rVV10", "program": "dft", "energy_above_hull_meV_per_atom": 35, "magnetic_order": "none"}, "notes_on_the_results": {"on_the_method": {"known_error": "We have no test on bands as narrow as its holes', whose masses depend strongly on the functional, and whose real carriers often hop as small polarons."}}, "run_times": {"this_property": ["r²SCAN+rVV10 single point with band energies, 2 runs (9 atoms, 3×3×3 k-mesh): 12 s (bands at 2 k-points) and 22 s (bands at 24 k-points) on 4 vCPUs (Intel Xeon).", "r²SCAN+rVV10 single point with band energies, 4 runs (9 atoms, 3×3×3 k-mesh): from 17 s (bands at 142 k-points) to 62 s (bands at 320 k-points) on 16 vCPUs (Intel Xeon), summing to 2.3 min.", "BoltzTraP2, band interpolation and Boltzmann transport (9 atoms, 8 bands, 389 irreducible k-points): 3 s on 4 vCPUs (AMD EPYC).", "Together these used 39 vCPU-minutes."]}}